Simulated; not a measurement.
{"formula": "InP", "crystal": "InP", "space_group": "F-43m", "property": "how much a point defect lowers the lattice thermal conductivity", "of": {"defect": "H between the atoms", "charge": 1, "unpaired_electrons": 0, "masses_amu": {"H": 1.0}, "1e20_per_cm3_as_percent_of_the_atoms": 0.26}, "series": ["Defects between the atoms in InP, at a charge of +1, as scatterers of heat", "H between the atoms in InP, at each charge, as a scatterer of heat", "H between the atoms in different crystals, at a charge of +1, as a scatterer of heat"], "method": {"programs": "VASP 6.6.1 for the forces, phono3py 4.13 for three-phonon scattering and the Boltzmann equation, FourPhonon 1.3 for four-phonon scattering, and our own scripts for the sum over the three lowest branches, isotope scattering (by Tamura's formula), relaxations, force constants and T-matrix", "steps": ["The defect's spin and starting structure were taken from a separate search of ours in VASP, among several structures. By that search's energies in r²SCAN+rVV10, set against HSE06's band edges, this is its stable charge for Fermi levels from 0 to 1.22 eV above the valence-band top, in a gap of 1.42 eV.", "It was relaxed in r²SCAN in supercells of 64 and 216 sites, and from r²SCAN's structure in HSE06 and in PBEsol in 64, each at that method's own lattice constants, in a uniform background charge. Since one k-point can distort a defect in the small supercell, r²SCAN relaxed it there with 4 symmetric ones, and the force that one alone then leaves was taken out of the other two methods' relaxations. Its distances and stretching constants are given for the large supercell in r²SCAN, and for the small one in the other two.", "In each of those, force constants were calculated for the guest and its first neighbours, and for any far-moved or spin-bearing atoms and their neighbours, by moves of ±0.02 Å, with symmetry used for equivalent atoms. In r²SCAN's small supercell that was done for the nearest 20 atoms, out to about the second neighbours, and every method takes the outer ones' part from there. HSE06 and PBEsol take the change from the small supercell to the large one from r²SCAN. Further out, to about 12 Å, the change in the force constants comes from the defect's strain and the pure crystal's third-order constants.", "Each phonon's rate of scattering is the T-matrix's, which holds to all orders for one defect in an endless crystal (after Mingo and others, 2010). It's averaged over the defect's orientations, multiplied by the concentration, and added to the phonon's other rates. A rate that is given for a frequency is a weighted mean over the phonons within about 12% of it, each scaled to it as the fourth power (or within about 20% and as the square, for the pure crystal's). So near a sharp resonance it can be far from the rate at that very frequency. Mass and bonds interfere, so their separate parts don't add up to the whole. A resonance here is a frequency at which one scattering channel's phase shift rises through an odd multiple of π/2, where that channel scatters as strongly as it can. It may be sharp or very broad, and is counted only if the shift goes on by at least 0.1π before it falls back. The shifts are found with the crystal's spectrum smoothed over about 0.2% of its highest frequency, so a resonance that needs a sharper feature of that spectrum, such as a flat band's edge, isn't counted. In 200 tests on coarser grids of frequencies and wavevectors, 96% gave the same result within 3%. In the others the lowest resonance moved by up to 60%, or was found on only one grid.", "The pure crystal was relaxed in each method, at 0 K and with no thermal expansion. HSE06's was relaxed in r²SCAN with the hybrid's change in the forces and stress added, as found in a supercell of 64 atoms.", "Its harmonic force constants come from moving each atom by ±0.02 Å, in r²SCAN in a supercell of 216 atoms. HSE06's and PBEsol's are those, plus the method's own difference from r²SCAN in 64 atoms. Each supercell has one k-point, away from Γ, and a cutoff of 420 eV. The host's In has its d shell in the PAW core. The dipoles' long-range part has VASP's Born charges in PBEsol, and the electronic permittivity in r²SCAN from our DFT code. It's multiplied by 1.01 in HSE06 and 0.87 in PBEsol, as fitted to their distant force constants.", "Its third- and fourth-order constants were fitted to the forces in small, randomly shaken supercells, in r²SCAN and in PBEsol. HSE06 has no fit of its own. It takes r²SCAN's, with the third order multiplied by 1.04, the ratio of the two methods' cubic forces in one shaken supercell.", "The conductivity is the lattice's alone, with three-phonon, four-phonon and natural isotope scattering, and is a mean over directions unless one is named. Relaxation times were summed over a mesh of 29,791 wavevectors, except in the three lowest branches, which our own script summed over 6,000 distinct ones that crowd towards Γ. There the three- and four-phonon rates are interpolated, with the three-phonon ones near Γ calculated on meshes two and four times as fine. For longer waves than were calculated, both are taken to fall as the square of the frequency. What the full solution of the Boltzmann equation adds to the relaxation times' result was taken from a mesh of 9,261 wavevectors, and the tunnelling between branches was added."], "known_error": "This method missed our pass mark against measurements at 300 K. For 11 impurities that give few free carriers, r²SCAN's added thermal resistivity is typically off by a factor of 1.6, either way, where the mark was 1.5. The worst three are off by 2.5 to 3, and the conductivity itself typically by 22%. Of 21 pairs of their samples that differ clearly, 15 are in the right order. A twelfth impurity gave no result. No interstitial is in that check. It's much worse for dopants that give free carriers. For five in Si, 3C-SiC and GaN, the measured added resistivity is typically four times r²SCAN's, and can be far more, probably because the carriers' own scattering is left out. So these values aren't those of a crystal with that many free carriers. The change in the force constants is cut off beyond the nearest atoms, in every method alike. Against r²SCAN's own forces for a frozen sound wave, on ten dopants, that put the bonds' part of the scattering off by about 10% in the middle of the acoustic band, and by a typical factor of 1.5 (2.7 at worst) at the lowest frequencies tested, either way. Against published calculations of 12 defects, r²SCAN's added resistivity is within 40% for nine. For three shallow dopants it's about two to four times smaller than theirs, which we haven't explained."}, "results": {"r²SCAN": {"mean_conductivity_at_300_K_without_free_carriers_W_per_m_K": {"pure": 63.4, "1e17 per cm³": 62.8, "1e18 per cm³": 58.1, "1e19 per cm³": 41.8, "1e20 per cm³": 21.6, "1e21 per cm³": 7.98}, "defects_per_cm3_that_lower_it_by": {"a tenth": 1.2e+18, "half": 3e+19}, "with_1e20_defects_per_cm3": {"fall_at_300_K_percent": 66, "added_thermal_resistivity_at_300_K_m_K_per_kW": 30, "conductivity_at_300_K_with_part_of_the_scattering_W_per_m_K": {"the change of the bonds alone, as if the guest had no mass": 21.7}, "other_conductivities_W_per_m_K": {"at 200 K": {"pure": 114, "with_defects": 29.4}, "at 400 K": {"pure": 41.8, "with_defects": 17.2}, "at 600 K": {"pure": 23.1, "with_defects": 12.1}, "with boundaries that limit free paths to 20 nm, at 300 K": {"pure": 5.05, "with_defects": 3.81}, "with boundaries that limit free paths to 100 nm, at 300 K": {"pure": 14.2, "with_defects": 7.9}, "with boundaries that limit free paths to 1000 nm, at 300 K": {"pure": 36.9, "with_defects": 13.5}}, "below_which_half_of_the_heat_is_carried_by_relaxation_times_at_300_K": {"frequency_THz": {"pure": 1.5}, "free_path_nm": {"pure": 620}}, "mean_scattering_rates_of_phonons_at_300_K_per_ns": {"0.5 THz": {"by_the_defects": 0.24, "by_their_bonds_alone": 0.24, "in_the_pure_crystal": 1.2}, "1 THz": {"by_the_defects": 14, "by_their_bonds_alone": 13, "in_the_pure_crystal": 5.0}, "1.5 THz": {"by_the_defects": 79, "by_their_bonds_alone": 80, "in_the_pure_crystal": 5.9}, "2 THz": {"by_the_defects": 44, "by_their_bonds_alone": 44, "in_the_pure_crystal": 20}}}, "lowest_resonance": {"frequency_THz": 1.4}, "the_guest's_neighbours": [{"to": "1 P", "distance_Å": 1.42, "stretching_constant_eV_per_Å2": 18.3}, {"to": "1 In", "distance_Å": 2.16, "stretching_constant_eV_per_Å2": 0.6}, {"to": "3 In", "distance_Å": 3.22, "stretching_constant_eV_per_Å2": 0.0}], "principal_stiffnesses_against_moving_that_atom_alone_eV_per_Å2": {"H": [0.5, 0.5, 20.2]}}, "HSE06": {"mean_conductivity_at_300_K_without_free_carriers_W_per_m_K": {"pure": 70.2, "1e17 per cm³": 69.4, "1e18 per cm³": 63.9, "1e19 per cm³": 45.5, "1e20 per cm³": 23.5, "1e21 per cm³": 8.58}, "defects_per_cm3_that_lower_it_by": {"a tenth": 1.2e+18, "half": 2.9e+19}, "with_1e20_defects_per_cm3": {"fall_at_300_K_percent": 66, "added_thermal_resistivity_at_300_K_m_K_per_kW": 28, "conductivity_at_300_K_with_part_of_the_scattering_W_per_m_K": {"the change of the bonds alone, as if the guest had no mass": 23.7}, "other_conductivities_W_per_m_K": {"at 200 K": {"pure": 124, "with_defects": 31.9}, "at 400 K": {"pure": 46.4, "with_defects": 18.8}, "at 600 K": {"pure": 26.5, "with_defects": 13.3}, "with boundaries that limit free paths to 20 nm, at 300 K": {"pure": 5.17, "with_defects": 3.89}, "with boundaries that limit free paths to 100 nm, at 300 K": {"pure": 14.8, "with_defects": 8.22}, "with boundaries that limit free paths to 1000 nm, at 300 K": {"pure": 39.8, "with_defects": 14.5}}, "below_which_half_of_the_heat_is_carried_by_relaxation_times_at_300_K": {"frequency_THz": {"pure": 1.6}, "free_path_nm": {"pure": 690}}, "mean_scattering_rates_of_phonons_at_300_K_per_ns": {"0.5 THz": {"by_the_defects": 0.18, "by_their_bonds_alone": 0.18, "in_the_pure_crystal": 1.1}, "1 THz": {"by_the_defects": 8.3, "by_their_bonds_alone": 7.9, "in_the_pure_crystal": 4.9}, "1.5 THz": {"by_the_defects": 97, "by_their_bonds_alone": 96, "in_the_pure_crystal": 4.6}, "2 THz": {"by_the_defects": 45, "by_their_bonds_alone": 45, "in_the_pure_crystal": 17}}}, "lowest_resonance": {"frequency_THz": 1.5}, "the_guest's_neighbours": [{"to": "1 P", "distance_Å": 1.41, "stretching_constant_eV_per_Å2": 19.3}, {"to": "1 In", "distance_Å": 2.16, "stretching_constant_eV_per_Å2": 0.6}, {"to": "3 In", "distance_Å": 3.19, "stretching_constant_eV_per_Å2": 0.0}], "principal_stiffnesses_against_moving_that_atom_alone_eV_per_Å2": {"H": [0.6, 0.6, 20.7]}}, "PBEsol": {"mean_conductivity_at_300_K_without_free_carriers_W_per_m_K": {"pure": 52.4, "1e17 per cm³": 51.9, "1e18 per cm³": 48.2, "1e19 per cm³": 34.9, "1e20 per cm³": 17.8, "1e21 per cm³": 6.66}, "defects_per_cm3_that_lower_it_by": {"a tenth": 1.3e+18, "half": 3.1e+19}, "with_1e20_defects_per_cm3": {"fall_at_300_K_percent": 66, "added_thermal_resistivity_at_300_K_m_K_per_kW": 37, "conductivity_at_300_K_with_part_of_the_scattering_W_per_m_K": {"the change of the bonds alone, as if the guest had no mass": 17.9}, "other_conductivities_W_per_m_K": {"at 200 K": {"pure": 97.6, "with_defects": 24.3}, "at 400 K": {"pure": 34.2, "with_defects": 14.2}, "at 600 K": {"pure": 18.5, "with_defects": 9.82}, "with boundaries that limit free paths to 20 nm, at 300 K": {"pure": 4.65, "with_defects": 3.52}, "with boundaries that limit free paths to 100 nm, at 300 K": {"pure": 12.4, "with_defects": 6.94}, "with boundaries that limit free paths to 1000 nm, at 300 K": {"pure": 30.6, "with_defects": 11.2}}, "below_which_half_of_the_heat_is_carried_by_relaxation_times_at_300_K": {"frequency_THz": {"pure": 1.4}, "free_path_nm": {"pure": 630}}, "mean_scattering_rates_of_phonons_at_300_K_per_ns": {"0.5 THz": {"by_the_defects": 0.55, "by_their_bonds_alone": 0.55, "in_the_pure_crystal": 1.5}, "1 THz": {"by_the_defects": 70, "by_their_bonds_alone": 64, "in_the_pure_crystal": 4.5}, "1.5 THz": {"by_the_defects": 48, "by_their_bonds_alone": 50, "in_the_pure_crystal": 9.6}, "2 THz": {"by_the_defects": 39, "by_their_bonds_alone": 39, "in_the_pure_crystal": 27}}}, "lowest_resonance": {"frequency_THz": 1.2}, "the_guest's_neighbours": [{"to": "1 P", "distance_Å": 1.44, "stretching_constant_eV_per_Å2": 17.0}, {"to": "1 In", "distance_Å": 2.14, "stretching_constant_eV_per_Å2": 0.8}, {"to": "3 In", "distance_Å": 3.2, "stretching_constant_eV_per_Å2": 0.1}], "principal_stiffnesses_against_moving_that_atom_alone_eV_per_Å2": {"H": [0.5, 0.5, 18.5]}}}, "agreement": "At 300 K, 1e20 of these defects per cm³ lower the mean conductivity by 66% in r²SCAN, 66% in HSE06 and 66% in PBEsol. So the methods roughly agree on the added resistivity, whose largest value is 1.31 times the smallest. The lowest resonance is at 1.4 THz in r²SCAN, 1.5 THz in HSE06 and 1.2 THz in PBEsol.", "structure": {"host": {"cell_in_Å": {"r²SCAN": {"a": 5.947}, "HSE06": {"a": 5.922}, "PBEsol": {"a": 5.932}}, "sites_in_r²SCAN": [["In", "4a", 0.0, 0.0, 0.0], ["P", "4c", 0.25, 0.25, 0.25]], "starting_structure": "a measured one from the Crystallography Open Database"}, "the_guest's_place_in_r²SCAN_as_fractions_of_the_cell": [0.351, 0.851, 0.649], "nearby_atoms_in_r²SCAN_in_Å_from_the_guest_with_x_along_a_and_y_in_the_plane_of_a_and_b": [["H", 0.0, 0.0, 0.0], ["P", -0.82, -0.82, 0.82], ["In", 1.25, 1.25, -1.25], ["In", -2.18, 0.94, 2.18], ["In", 0.94, -2.18, 2.18], ["In", -2.18, -2.18, -0.94], ["P", 2.43, 2.43, 0.63], ["P", -0.63, 2.43, -2.43], ["P", 2.43, -0.63, -2.43], ["P", -0.6, 2.38, 3.58], ["P", -3.58, 2.38, 0.6], ["P", 2.38, -0.6, 3.58], ["P", -3.58, -0.6, -2.38], ["P", 2.38, -3.58, 0.6], ["P", -0.6, -3.58, -2.38], ["In", 0.86, 3.89, 2.09], ["In", -2.09, 3.89, -0.86], ["In", 3.89, 0.86, 2.09], ["In", -2.09, 0.86, -3.89], ["In", 3.89, -2.09, -0.86], ["In", 0.86, -2.09, -3.89]]}, "notes": {"on all the methods": ["These values are for this defect alone, spread at random, with no clusters or precipitates. The higher concentrations may be far more than the crystal can dissolve.", "A charged defect comes with free carriers or with other defects that balance its charge, and their own scattering is left out, as is any heat that carriers conduct. For a shallow dopant, the free carriers can scatter more than the dopant does.", "The charge's pull on the ions is included only within the supercell. In 16 tests in r²SCAN, carrying it on to 11 Å by Coulomb's law typically raised the added resistivity by about 10% (from −4 to +21%), so it's probably a little low here, unless other charges screen that pull. The rates at the lowest frequencies typically rose by half, and at most nearly threefold, while some others fell. In 56 more tests it moved the lowest resonance by over 10% in about a tenth, and at most by a factor of two.", "Spin–orbit coupling is left out.", "In r²SCAN, the added resistivity at 1e20 per cm³ changes by 2.1% without the finest mesh of wavevectors, by relaxation times, and by under 0.1% if the second neighbours' own force constants come from the strain alone.", "The pure crystal's own force constants and scattering rates were calculated once beforehand, in 161 core-hours, which the runs below leave out.", "VASP prints its BRMIX warning once in a charged cell's first, rough run, since that starts from neutral atoms' density. That one is harmless."], "on r²SCAN": ["The guest is held so loosely that it would move by 0.34 Å (root mean square) along its softest direction at 300 K, against 0.10 Å in the pure crystal. Harmonic force constants describe that poorly, so these values are rough."], "on HSE06": ["The guest is held so loosely that it would move by 0.32 Å (root mean square) along its softest direction at 300 K, against 0.10 Å in the pure crystal. Harmonic force constants describe that poorly, so these values are rough.", "Left free, it lost some of the symmetry of r²SCAN's structure in the small supercell, but gained only 1 meV by that. The single k-point lacks that symmetry too and is the likely cause, so it was relaxed again with the symmetry held, and that is the structure used."], "on PBEsol": ["The guest is held so loosely that it would move by 0.39 Å (root mean square) along its softest direction at 300 K, against 0.11 Å in the pure crystal. Harmonic force constants describe that poorly, so these values are rough."]}, "run_times": ["r²SCAN relaxation in VASP, 2 runs (65 to 217 atoms): 543 to 1,308 s each on 32 vCPUs (AMD EPYC, Intel Xeon).", "r²SCAN relaxation in VASP (65 atoms): 54 s on 16 vCPUs (AMD EPYC).", "r²SCAN force constants in VASP (65 atoms): 1,223 s on 16 vCPUs (AMD EPYC).", "the change in the force constants, and the supercell's stability, 4 runs: 2 s each on 4 vCPUs (AMD EPYC).", "r²SCAN force constants in VASP, 5 runs (217 atoms): 763 to 1,415 s each on 32 vCPUs (AMD EPYC, Intel Xeon).", "the T-matrix, and the Boltzmann equation in phono3py, 3 runs: 316 to 352 s each on 16 vCPUs (AMD EPYC).", "the scattering's phase shifts, for any resonances, 3 runs: 62 to 75 s each on 16 vCPUs (AMD EPYC, Intel Xeon).", "HSE06 relaxation in VASP, 2 runs (65 atoms): 370 to 502 s each on 16 vCPUs (AMD EPYC).", "HSE06 force constants in VASP, 2 runs (65 atoms): 1,381 to 2,651 s each on 16 vCPUs (AMD EPYC).", "PBEsol relaxation in VASP (65 atoms): 132 s on 16 vCPUs (AMD EPYC).", "PBEsol force constants in VASP (65 atoms): 327 s on 16 vCPUs (Intel Xeon)."]}